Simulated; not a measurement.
{"formula": "FrTlCl2", "space_group": "R-3m", "property": "spin–orbit splittings at the band edges", "method": {"name": "r²SCAN with spin–orbit coupling", "program": "dft", "known_error": "In our tests on 11 semiconductors with no atom heavier than tellurium, r²SCAN's split-off energies were typically 5% under the measured ones (in Carrier and Wei, arXiv:cond-mat/0403409), while its gaps are usually too narrow, and its spin splittings have had only one test against measurement (Sakano et al., arXiv:1205.3005)."}, "notes": ["The bands, and so the gap, were made self-consistent with spin–orbit coupling, with no atom moved.", "The crystal has an inversion, which with time reversal keeps every level twofold, so no band's spins are split.", "Coordinates of k are in the reciprocal axes of the conventional cell.", "The remaining notes are on the crystal's structure and ground state.", "Nearly all the compounds of Fr from which the hull is built are copies of like elements' compounds, so a missing competing phase is likelier than usual.", "Without spin–orbit coupling, the gap in r²SCAN+rVV10 of a halide of Tl or Pb is typically about 10% too narrow.", "With spin–orbit coupling a gap in r²SCAN+rVV10 is usually too narrow, so it needn't be nearer the real one than the gap without."], "values": {"r²SCAN_gap_without_the_coupling_eV": 3.65, "r²SCAN_gap_with_the_coupling_eV": 3.46, "valence_top_at": "zone-boundary point k = (0.5, 0, 0.5)", "conduction_bottom_at": "zone-boundary point k = (0, 0, 1.5)", "valence_spin_splitting_meV": 0, "valence_spin_splitting_coefficient_α_eV_Å": 0, "conduction_spin_splitting_meV": 0, "conduction_spin_splitting_coefficient_α_eV_Å": 0}, "structure": {"cell": {"a": 4.744, "c": 23.143}, "sites": [["Fr", "3a", 0, 0, 0], ["Tl", "3b", 0, 0, 0.5], ["Cl", "6c", 0, 0, 0.2401]], "relaxed_in": "r²SCAN+rVV10", "starting_structure": "a guess, made by putting other elements into another crystal's structure, with its cell estimated from like compounds, by learned potentials and a fit to DFT's volumes"}, "ground_state": {"method": "r²SCAN+rVV10", "program": "dft", "energy_above_hull_meV_per_atom": 54, "magnetic_order": "none"}, "notes_on_the_results": {"notes": ["Without the coupling, neither edge is a threefold level that lies clear of the other bands, so no split-off energy is given."]}, "run_times": {"this_property": ["r²SCAN single point, 2 runs (4 atoms): 5 s (64 k-points) and 7 s (256 k-points) on 4 vCPUs (Intel Xeon).", "r²SCAN single point with band energies, 2 runs (4 atoms, 64 k-points): 6 s (bands at 48 k-points) and 6 s (bands at 20 k-points) on 4 vCPUs (Intel Xeon).", "r²SCAN+SOC single point with band energies (4 atoms, 64 k-points, with a search for the band edges over many further k-points): 32 s on 16 vCPUs (Intel Xeon).", "Together these used 10 vCPU-minutes."]}}